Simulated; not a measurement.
{"formula": "Sr3Zn2Si2", "space_group": "C2/m", "property": "optical response and colour of a metal", "method": {"name": "r²SCAN", "program": "dft", "known_error": "In our tests on 21 metals, its reflectance near 633 nm missed the measured one by 4 percentage points in the median, but by 19 to 28 in copper, TiN and AuAl₂, and in an earlier test by 38 in VN."}, "notes": ["The spectrum is that of independent particles, without local fields or spin–orbit coupling. The free electrons' damping isn't calculated, but taken as 0.1 eV. The transitions between bands are smeared by 0.1 eV, and their lifetimes, which would smooth peaks and dips, are left out.", "A reflectance is a flat surface's at normal incidence, and the colour is that of its mirror reflection in daylight. They and ε are means over polarisations. The film is free-standing and has that mean ε, and the sunlight is AM1.5G. The sphere is far smaller than the wavelength, and a value for a range is a mean over photon energy.", "The lowest plasmon is taken as the first energy at which ε₁ rises through zero with an ε₂ under 2, or under 5 if that zero is sharp. The strongest peak of energy loss can lie far higher. Over 8 eV ε₁ often grazes zero, so the plasmon can be many eV wide, and another zero could have counted. Its energy hasn't been tested against measurement."], "values": {"unscreened_plasma_energy_of_free_electrons_eV": 2.47, "least_unscreened_plasma_energy_over_polarisations_eV": 1.98, "polarisation_of_plasmon_and_onset": "in the direction in which the crystal conducts best", "lowest_plasmon_eV": 11.53, "interband_onset_eV": null, "reflectance_percent": {"450 nm": 41, "550 nm": 42, "633 nm": 44, "650 nm": 44}, "permittivity_at_633_nm": {"ε1": 3.9, "ε2": 14}, "interband_ε2": {"0.5 eV": 30, "0.75 eV": 20, "1 eV": 15, "1.25 eV": 9.8, "1.5 eV": 12, "2 eV": 14, "3 eV": 9.3, "5 eV": 5.6}, "colour_CIELAB": {"L*": 71, "a*": 1, "b*": 1, "C*": 1}, "sunlight_absorbed_by_an_opaque_piece_percent": 56, "daylight_through_a_10_nm_film_percent": 34, "width_of_hyperbolic_range_eV": 0.0, "absorption_of_a_small_sphere_in_water_um2_per_um3": {"400 to 700 nm": 18, "700 to 1350 nm": 7.8}, "mean_interband_ε2_from_800_to_2500_nm": 16}, "structure": {"cell": {"a": 11.492, "b": 4.715, "c": 7.46, "beta": 111.75}, "sites": [["Sr", "2a", 0, 0, 0], ["Sr", "4i", 0.1738, 0, 0.6236], ["Zn", "4i", 0.3072, 0, 0.0766], ["Si", "4i", 0.4809, 0, 0.6544]], "relaxed_in": "r²SCAN", "starting_structure": "a calculated one from the Alexandria database"}, "ground_state": {"method": "r²SCAN", "program": "dft", "energy_above_hull_meV_per_atom": 84, "magnetic_order": "none"}, "notes_on_the_results": {"notes": ["The free electrons' plasma energy is 2.47 eV (2.8 at 12° from c, 2.6 along b and 2.0 at 34° from a). The plasmon is given for light polarised in the direction in which the crystal conducts best. That polarisation's ε₁ first rises through zero at 1.27 eV, but with an ε₂ of 11 that is too damped to count as a plasmon. The lowest zero that is sharp, or has little loss, is the plasmon at 11.53 eV.", "Up to 8 eV, the mean ε₂ of the transitions between bands has a local peak of 15 at 1.9 eV. For light polarised in the direction in which the crystal conducts best, the ε₂ of the transitions between bands is already over 1 at 0.3 eV, the lowest energy that is looked at, so no onset is given. A clear window, in which it stays under 1 just above the plasmon, is looked for only where the plasmon lies under 5 eV.", "At 633 nm, depending on the polarisation, the reflectance runs from 41 to 50%, a contrast of 9 points.", "The absorption of a small sphere of it in water has no strong, clear peak between 0.5 and 5 eV, but rises to 84 μm² per μm³ by 5 eV. The sphere's plasmon needs ε₁ near −3.5 and a small ε₂.", "From 2.30 eV to 3.39 eV, ε₁ is negative for one polarisation and positive for another, and that is the widest of several such stretches. But to count as hyperbolic it has to be larger in size than ε₂ in both, and no such range is 0.05 eV wide. Within that stretch it comes nearest at 2.77 eV, where ε is −3.8 + 8.8i nearly perpendicular to the ab plane and 3.4 + 8.2i along b."]}, "run_times": {"this_property": ["r²SCAN single point with independent-particle optics (7 atoms, 384 k-points, 99 bands, k·p interpolation between the k-points): 84 s on 4 vCPUs (AMD EPYC)."]}}